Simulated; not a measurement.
{"formula": "SrAu2Al", "space_group": "Pnma", "property": "relaxed structure and formation energy", "method": {"name": "r²SCAN", "program": "our DFT code", "known_error": "On alloys and other crystals with few anions or none in our tests, it missed measured formation enthalpies by 0.05 eV per atom and volumes by 1.5% on average. Its competing phases and elements may have used any of our builds. Put on one zero, their energies agreed within 0.13 meV per atom in nine of ten, but about one magnetic run in fifty ended in another state."}, "notes": ["A learned potential took the relaxation's first steps, and DFT finished it. No distortion of lower symmetry was looked for, except any that an order of spins or orbitals brings, so the crystal may be unstable against one.", "The values with spin–orbit coupling rest on a further run, with no atom moved. All the others leave it out. In our tests on six compounds, our DFT code and VASP differed by 0.01 eV per atom on average in the coupling's effect on the formation energy.", "The hull is built from a list of measured and predicted phases of these elements, in the same method. Most of those were relaxed by a learned potential and then loosely by DFT, which in a few left the potential's cell as it was.", "In our tests the cohesive energies of 22 transition metals missed by 0.4 eV per atom on average, and a compound carries its elements' errors in proportion.", "The states at the Fermi level are averaged over about 0.1 eV.", "A label such as Au1 counts that element's sites, in the structure's order.", "The formation energy is relative to fcc Sr (ferromagnetic in r²SCAN, unlike the real metal; the moments lower that metal by about 8 meV per Sr atom), fcc Au and fcc Al."], "caution": "Some of these results are doubtful; see the notes after them.", "values": {"formation_energy_eV_per_atom": -0.755, "energy_above_hull_meV_per_atom": 0, "cohesive_energy_eV_per_atom": 3.81, "band_gap_eV": 0.0, "states_at_fermi_level_per_eV_per_atom": 0.39, "unenhanced_sommerfeld_coefficient_mJ_per_K2_per_mol_of_atoms": 0.92, "density_g_per_cm3": 9.16, "volume_Å3_per_atom": 23.04, "magnetic_order": "none", "formation_energy_with_spin_orbit_eV_per_atom": -0.774, "band_gap_with_spin_orbit_eV": 0.0, "states_at_fermi_level_with_spin_orbit_per_eV_per_atom": 0.38, "dimensions_of_bonding": 3, "is_polar": false, "nearest_neighbours_Å": {"Au–Al": 2.54, "Sr–Au": 3.23}, "neighbours": {"Sr": "9 Au at 3.23 to 3.56 Å and 5 Al (1 at 3.52, 2 at 3.68 and 2 at 3.74 Å)", "Au1": "2 Al at 2.54 and 2.66 Å, 2 Au at 2.88 Å and 5 Sr (2 at 3.25, 2 at 3.29 and 1 at 3.56 Å)", "Au2": "3 Al (1 at 2.56 and 2 at 2.63 Å), 2 Au at 2.88 Å and 4 Sr (1 at 3.23, 2 at 3.34 and 1 at 3.47 Å)", "Al": "5 Au at 2.54 to 2.66 Å, 2 Al at 3.19 Å and 5 Sr (1 at 3.52, 2 at 3.68 and 2 at 3.74 Å)"}, "lowest_mixture_of_other_formulas": [{"formula": "SrAu2Al2", "space_group": "I4/mmm", "share_of_atoms": 0.625, "formation_energy_eV_per_atom": -0.701, "structure_is_from": "OQMD"}, {"formula": "SrAu2", "space_group": "Imma", "share_of_atoms": 0.375, "formation_energy_eV_per_atom": -0.793, "structure_is_from": "the Materials Project"}], "energy_above_that_mixture_meV_per_atom": -19}, "structure": {"cell": {"a": 7.587, "b": 4.506, "c": 10.782}, "sites": [["Sr", "4c", 0.1497, 0.25, 0.1332], ["Au", "4c", 0.1457, 0.25, 0.8029], ["Au", "4c", 0.2016, 0.25, 0.4306], ["Al", "4c", 0.4696, 0.25, 0.8972]], "relaxed_in": "r²SCAN", "before_relaxation": {"source": "a guess, made by putting other elements into another crystal's structure, and relaxing or resizing it with learned potentials", "space_group": "Pnma", "cell": {"a": 7.54, "b": 4.545, "c": 10.801}, "sites": [["Sr", "4c", 0.1502, 0.25, 0.1325], ["Au", "4c", 0.146, 0.25, 0.8026], ["Au", "4c", 0.1967, 0.25, 0.4301], ["Al", "4c", 0.4683, 0.25, 0.8963]]}}, "notes_on_the_results": {"notes": ["Learned potentials relaxed some other structures of this formula and put them higher, and DFT didn't calculate them, so one may still be lower.", "The relaxed crystal is itself among the listed phases, one built by analogy with a form of SrAu₂Cd.", "No lower state came from starting with parallel spins."]}, "run_times": {"relaxation_and_ground_state": ["The learned potential PET-MAD, first guess at the structure, which DFT may not use (16 atoms): 11 s on 4 vCPUs (AMD EPYC).", "Our DFT code, r²SCAN single point, 2 runs (16 atoms): 15 s (96 k-points, light settings) and 23 s (45 k-points, spin-polarised) on 4 vCPUs (AMD EPYC).", "Our DFT code, r²SCAN single point, 3 runs (16 atoms): from 10 s (96 k-points, spin-polarised, light settings) to 16 s (240 k-points) on 16 vCPUs (AMD EPYC), summing to 37 s.", "Our DFT code, r²SCAN relaxation, 2 runs (16 atoms): 17 s (96 k-points, 6 steps) and 22 s (240 k-points, 4 steps) on 16 vCPUs (AMD EPYC).", "Our DFT code, r²SCAN single point with band energies (16 atoms, 126 k-points, bands at 138 k-points): 18 s on 16 vCPUs (AMD EPYC).", "Our DFT code, r²SCAN single point with density of states (16 atoms, 72 k-points, 576-point k-mesh for the density of states): 18 s on 16 vCPUs (AMD EPYC).", "Our DFT code, r²SCAN+SOC single point with density of states (16 atoms, 72 k-points, 576-point k-mesh for the density of states): 66 s on 16 vCPUs (AMD EPYC).", "Together these used 51 vCPU-minutes."]}}